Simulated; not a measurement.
{"formula": "Li2PtP", "space_group": "R3m", "property": "Bader charges", "method": {"name": "r²SCAN, with Bader's analysis of the density", "program": "our DFT code", "known_error": "In our tests on over 100 crystals, our DFT code's and VASP's mean charges of an element differed by 0.01 e in the median, and by about 0.3 e at most, in perchlorates, where our DFT code's match a calculation with all the electrons."}, "notes": ["A Bader charge is not an oxidation state: in a salt it's usually smaller, and in an alloy it also counts how the atoms share the space.", "Our own script averages the atoms' charges, and gives any maximum of the density on a bond between two like atoms of a non-metal or metalloid to those atoms.", "Electrons between the atoms, as in an electride, count as an atom's unless the density has a maximum there.", "The values leave out spin–orbit coupling."], "structure": {"cell": {"a": 4.022, "c": 12.567}, "sites": [["Li", "3a", 0, 0, 0], ["Li", "3a", 0, 0, 0.223], ["Pt", "3a", 0, 0, 0.4423], ["P", "3a", 0, 0, 0.7824]], "relaxed_in": "r²SCAN", "starting_structure": "a calculated one from the Alexandria database"}, "values": {"mean_charges_e": {"Li": 0.86, "Pt": -1.13, "P": -0.6}, "mean_basin_volumes_Å3": {"Li": 3.6, "Pt": 28.8, "P": 22.8}}, "ground_state": {"method": "r²SCAN", "program": "our DFT code", "energy_above_hull_meV_per_atom": 0, "magnetic_order": "none"}, "run_times": {"this_property": ["Our DFT code, r²SCAN single point with Bader charges (4 atoms, 17×17×17 k-mesh): 28 s on 4 vCPUs (Intel Xeon)."]}}